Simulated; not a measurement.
{"formula": "CrAu4Zn3", "space_group": "R-3m", "property": "relaxed structure and formation energy", "method": {"name": "r²SCAN", "program": "dft", "known_error": "On magnetic metals in our tests, it missed measured formation enthalpies by 0.08 eV per atom and volumes by 2% on average. Its competing phases and elements may have used any of our builds. Put on one zero, their energies agreed within 0.13 meV per atom in nine of ten, but about one magnetic run in fifty ended in another state."}, "notes": ["A learned potential took the relaxation's first steps, and DFT finished it. No distortion of lower symmetry was looked for, except any that an order of spins or orbitals brings, so the crystal may be unstable against one.", "The values with spin–orbit coupling rest on a further run, with no atom moved and the spins started along c. All the others leave it out.", "The hull is built from a list of measured and predicted phases of these elements, in the same method. Most of those were relaxed by a learned potential and then loosely by DFT, which in a few left the potential's cell as it was.", "In our tests the cohesive energies of 22 transition metals missed by 0.4 eV per atom on average, and a compound carries its elements' errors in proportion.", "The states at the Fermi level are averaged over about 0.1 eV.", "A label such as Au1 counts that element's sites, in the structure's order.", "The formation energy is relative to antiferromagnetic bcc Cr, fcc Au and hcp Zn.", "Our list of phases has no other structure of this formula, so none was compared.", "r²SCAN puts the magnetic metals Cr, Fe and Co too low in energy beside many of their compounds, so one that has been made can seem unstable, most of all where that element is among its competing phases. In our tests, the formation energies of CoSb, Co₂P, Zr₂Co, HfCo₂, FeGe, FeSi and Cr₃Si lay about 0.1 to 0.2 eV per atom above measured ones, but those of Pt's alloys with Cr or Fe (CrPt₃, FePt, FePt₃ and Fe₃Pt) lay about as far below.", "r²SCAN can give a metal moments that are too large, or that the real one lacks, and can choose the wrong order."], "caution": "Some of these results are doubtful; see the notes after them.", "structure": {"cell": {"a": 4.47, "c": 22.045}, "sites": [["Cr", "3a", 0, 0, 0], ["Au", "6c", 0, 0, 0.1278], ["Au", "6c", 0, 0, 0.3792], ["Zn", "3b", 0, 0, 0.5], ["Zn", "6c", 0, 0, 0.2541]], "relaxed_in": "r²SCAN", "before_relaxation": {"source": "a calculated one from the Alexandria database", "space_group": "R-3m", "cell": {"a": 4.52, "c": 22.221}, "sites": [["Cr", "3a", 0, 0, 0], ["Au", "6c", 0, 0, 0.1278], ["Au", "6c", 0, 0, 0.378], ["Zn", "3b", 0, 0, 0.5], ["Zn", "6c", 0, 0, 0.2544]]}}, "values": {"formation_energy_eV_per_atom": -0.184, "energy_above_hull_meV_per_atom": 27, "cohesive_energy_eV_per_atom": 2.88, "band_gap_eV": 0.0, "states_at_fermi_level_per_eV_per_atom": 0.28, "unenhanced_sommerfeld_coefficient_mJ_per_K2_per_mol_of_atoms": 0.65, "density_g_per_cm3": 13.53, "volume_Å3_per_atom": 15.89, "magnetic_order": "antiferromagnetic", "kind_of_order_is_decided_in_this_method": true, "net_moment_μB_per_formula_unit": 0.0, "formation_energy_with_spin_orbit_eV_per_atom": -0.193, "band_gap_with_spin_orbit_eV": 0.0, "states_at_fermi_level_with_spin_orbit_per_eV_per_atom": 0.28, "dimensions_of_bonding": 3, "is_polar": false, "nearest_neighbours_Å": {"Au–Zn": 2.66, "Cr–Au": 2.77}, "neighbours": {"Cr": "8 Au (6 at 2.77 and 2 at 2.82 Å) and 6 Zn at 3.12 Å", "Au1": "7 Zn (3 at 2.72 and 4 at 2.79 Å), 1 Cr at 2.82 Å and 6 Au (3 at 3.10 and 3 at 3.15 Å)", "Au2": "5 Zn (1 at 2.66, 3 at 2.68 and 1 at 2.76 Å), 3 Cr at 2.77 Å and 3 Au at 3.15 Å", "Zn1": "8 Au (2 at 2.66 and 6 at 2.72 Å) [cube]", "Zn2": "8 Au (3 at 2.68, 1 at 2.76 and 4 at 2.79 Å) and 3 Cr at 3.12 Å"}, "shortest_distances_of_other_pairs_Å": {"Zn–Zn": 3.22}, "lowest_mixture_of_other_formulas": [{"formula": "AuZn", "space_group": "P2_13", "share_of_atoms": 0.75, "formation_energy_eV_per_atom": -0.232, "structure_is_by_analogy": true}, {"formula": "CrAu", "space_group": "P4/mmm", "share_of_atoms": 0.25, "formation_energy_eV_per_atom": -0.147, "structure_is_by_analogy": true}], "energy_above_that_mixture_meV_per_atom": 27}, "notes_on_the_results": {"notes": ["The AuZn in the mixture lies 10 meV per atom below a measured form, which is in space group Pm-3m (COD 1510322).", "In its magnetic order, a distortion strains the crystal by up to 2.4%, which is averaged out in the structure that is given."]}, "run_times": {"relaxation_and_ground_state": ["The learned potential PET-OMat, first guess at the structure, which DFT may not use (8 atoms): 9 s on 4 vCPUs (AMD EPYC).", "r²SCAN single point, 2 runs (8 atoms, spin-polarised): 8 s (64 k-points) and 15 s (392 k-points, light settings) on 4 vCPUs (AMD EPYC).", "r²SCAN single point, 8 runs (spin-polarised): from 10 s (16 atoms, 196 k-points, light settings) to 1.9 min (32 atoms, 400 k-points, light settings) on 16 vCPUs (AMD EPYC), summing to 4.0 min.", "r²SCAN relaxation, 3 runs (spin-polarised): from 12 s (8 atoms, 338 k-points, 6 steps) to 43 s (16 atoms, 432 k-points, 4 steps) on 16 vCPUs (AMD EPYC), summing to 85 s.", "r²SCAN single point with band energies (16 atoms, 432 k-points, bands at 270 k-points, spin-polarised): 60 s on 16 vCPUs (AMD EPYC).", "r²SCAN single point with density of states (16 atoms, 80 k-points, 640-point k-mesh for the density of states, spin-polarised): 37 s on 16 vCPUs (AMD EPYC).", "r²SCAN+SOC single point with density of states (16 atoms, 80 k-points, 640-point k-mesh for the density of states): 1.9 min on 16 vCPUs (AMD EPYC).", "Together these used 2.4 vCPU-hours."]}}